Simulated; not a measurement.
{"formula": "Mg16InAl12", "space_group": "Cm", "property": "orbital make-up of the electronic states", "method": {"name": "r²SCAN, with Löwdin's projections of the states", "program": "our DFT code", "known_error": "In our tests on 61 crystals, our DFT code and VASP agreed within 0.05 eV on a centre and 1 point on a share nine times in ten, but another choice of orbitals often changes a share by 10 to 60% of itself, and typically moves a centre by 0.1 eV, or by 0.3 for an early metal's d and 0.7 for a metal's p."}, "notes": ["Our DFT code projects the states on free atoms' orbitals, made orthogonal by Löwdin's method, and our own script averages over energy, so counts and shares are approximate.", "A shell's centre is the mean energy of the middle 80% of its filled states, over all its element's atoms, and its marks are the means around their 10% and 90% points. Its count includes its share of the bonds, so a formally empty shell has one too.", "Energies are from the Fermi level, and states are counted down to −17 eV. A shell may have gaps between its marks, so its centre is a mean and needn't be a level. Weight in a distant band can pull a mark far out, and the centre too.", "Densities of states are of both spins, and are converged to about 5%, except beside narrow peaks and in dips. Those at the Fermi level are averaged over about 0.1 eV, so beside a steep edge they take in its tail.", "These states are calculated without spin–orbit coupling, which would split In 5p."], "caution": "Some of these results are doubtful; see the notes after them.", "values": {"filled_shells": {"In 5s": {"electrons_per_atom": 1.4, "centre_eV": -5.67, "lower_mark_eV": -8.9, "upper_mark_eV": -1.2}, "In 5p": {"electrons_per_atom": 2.8, "centre_eV": -3.43, "lower_mark_eV": -7.0, "upper_mark_eV": -0.8}, "Al 3p": {"electrons_per_atom": 3.0, "centre_eV": -3.3, "lower_mark_eV": -6.7, "upper_mark_eV": -0.9}}, "states_at_the_fermi_level_per_eV_per_atom": 0.33, "mean_states_per_eV_per_atom_in_ranges_from_the_fermi_level": {"−1.5 to 0 eV": 0.34, "−0.3 to 0 eV": 0.33, "0 to 0.3 eV": 0.36, "0 to 1.5 eV": 0.42}, "shares_at_the_fermi_level_percent": {"Al 3p": 37, "In 5p": 4, "In 5s": 1, "the rest": 57}, "states_at_the_fermi_level_per_eV_per_atom_of_its_element": {"In 5s": 0.14, "In 5p": 0.37, "Al 3p": 0.3}}, "structure": {"cell": {"a": 10.484, "b": 14.712, "c": 9.039, "beta": 124.55}, "sites": [["Mg", "2a", 0, 0, 0], ["Mg", "2a", 0.0007, 0, 0.3442], ["Mg", "2a", 0.3133, 0, 0.0548], ["Mg", "2a", 0.3425, 0, 0.68], ["Mg", "4b", 0.0151, 0.3044, 0.6612], ["Mg", "4b", 0.0389, 0.3588, 0.3439], ["Mg", "4b", 0.1993, 0.2007, 0.0272], ["Mg", "4b", 0.3287, 0.3251, 0.3506], ["Mg", "4b", 0.3446, 0.3407, 0.7433], ["Mg", "4b", 0.4436, 0.1564, 0.9454], ["In", "2a", 0.6142, 0, 0.6424], ["Al", "2a", 0.6334, 0, 0.1675], ["Al", "2a", 0.8199, 0, 0.5269], ["Al", "4b", 0.0932, 0.0934, 0.7111], ["Al", "4b", 0.183, 0.1846, 0.528], ["Al", "4b", 0.2288, 0.4059, 0.9866], ["Al", "4b", 0.2699, 0.0916, 0.3371], ["Al", "4b", 0.4959, 0.3156, 0.157]], "relaxed_in": "r²SCAN", "starting_structure": "a calculated one from the Alexandria database"}, "ground_state": {"method": "r²SCAN", "program": "our DFT code", "energy_above_hull_meV_per_atom": 13, "magnetic_order": "none"}, "notes_on_the_results": {"notes": ["Within 1.5 eV of the Fermi level the density of states, per eV and atom and averaged over about 0.1 eV, is highest (0.47) at +0.45 eV. Within 1.5 eV of the Fermi level it is lowest (0.25) at −0.70 eV.", "The rest of the states lies in shells that aren't named, such as most elements' outer s, or in no orbital, as between the atoms. At the Fermi level it is so large that the named shells are a poor description. Most metals' empty p shells aren't projected on, so their neighbours' counts and shares take in part of that weight.", "The remaining notes are on the crystal's structure and ground state.", "Learned potentials relaxed some other structures of this formula and put them higher, and DFT didn't calculate them, so one may still be lower."]}, "run_times": {"this_property": ["Our DFT code, r²SCAN single point with density of states (29 atoms, 5×5×5 k-mesh, 9×9×9 k-mesh for the density of states): 2.5 min on 16 vCPUs (AMD EPYC)."]}}